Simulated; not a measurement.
{"formula": "GaAlSe3", "space_group": "Cmc2_1", "property": "Raman spectrum", "method": {"name": "harmonic modes at Γ, from force constants by displacements in r²SCAN+rVV10, and Born charges and Raman tensors by perturbation theory in r²SCAN, with Placzek's formula for a powder's areas at 532 nm and 300 K, off resonance", "program": "The DFT code, with our own scripts for the modes, their symmetries and their areas", "known_error": "In our tests on 40 insulators, half of 110 measured Raman lines were met within 1.4%, and nine in ten within 7%; the line of largest area was the one that is measured strongest in 8 of 10 crystals (whose spectra we took from memory), and no efficiency was set against a measured one."}, "notes": ["Strongest means of largest area. Widths aren't calculated, and a narrow line may stand taller.", "Only a few kinds of bond are examined in naming a mode's motion, so it may also stretch others.", "Stability away from Γ wasn't calculated.", "The remaining notes are on the crystal's structure and ground state.", "The gap in r²SCAN+rVV10 is typically 20 to 30% too narrow, by our tests."], "caution": "Some of these results are doubtful; see the notes after them.", "structure": {"cell": {"a": 3.782, "b": 19.548, "c": 6.189}, "sites": [["Ga", "4a", 0, 0.1206, 0], ["Al", "4a", 0, 0.3308, 0.0625], ["Se", "4a", 0, 0.1083, 0.3783], ["Se", "4a", 0, 0.2276, 0.7962], ["Se", "4a", 0, 0.4335, 0.3305]], "relaxed_in": "r²SCAN+rVV10", "starting_structure": "a calculated one from the Alexandria database"}, "values": {"lines_allowed_by_symmetry": 27, "strongest_line_cm-1": 192, "strongest_line_percent_of_area": 32, "strongest_line_efficiency_1e-9_per_cm_per_sr": 1800, "total_efficiency_1e-9_per_cm_per_sr": 5700, "lines": [{"frequency_cm-1": 49, "symmetry": "A2", "area_percent_of_strongest": null, "kinetic_energy_and_motion": "Se 60%, Ga 32%"}, {"frequency_cm-1": 53, "symmetry": "B2", "area_percent_of_strongest": 7, "kinetic_energy_and_motion": "Se 68%, Ga 27%"}, {"frequency_cm-1": 63, "symmetry": "A1", "area_percent_of_strongest": 45, "kinetic_energy_and_motion": "Se 57%, Ga 42%"}, {"frequency_cm-1": 90, "symmetry": "B1", "area_percent_of_strongest": 15, "kinetic_energy_and_motion": "Se 64%, Ga 30%"}, {"frequency_cm-1": 91, "symmetry": "A2", "area_percent_of_strongest": "<1", "kinetic_energy_and_motion": "Se 65%, Ga 20%, Al 15%"}, {"frequency_cm-1": 101, "symmetry": "B2", "area_percent_of_strongest": 2, "kinetic_energy_and_motion": "Se 60%, Ga 30%"}, {"frequency_cm-1": 105, "symmetry": "A1", "area_percent_of_strongest": 77, "kinetic_energy_and_motion": "Se 90%"}, {"frequency_cm-1": 116, "symmetry": "A1", "area_percent_of_strongest": 11, "kinetic_energy_and_motion": "Se 93%"}, {"frequency_cm-1": 121, "symmetry": "A2", "area_percent_of_strongest": 3, "kinetic_energy_and_motion": "Se 99%"}, {"frequency_cm-1": 127, "symmetry": "B1", "area_percent_of_strongest": 8, "kinetic_energy_and_motion": "Se 96%"}, {"frequency_cm-1": 137, "symmetry": "B2", "area_percent_of_strongest": "<1", "kinetic_energy_and_motion": "Se 95%"}, {"frequency_cm-1": 148, "symmetry": "A1", "area_percent_of_strongest": 10, "kinetic_energy_and_motion": "Se 66%, Ga 22%"}, {"frequency_cm-1": 183, "symmetry": "B2", "area_percent_of_strongest": "<1", "kinetic_energy_and_motion": "Se 89%"}, {"frequency_cm-1": 192, "symmetry": "A1", "area_percent_of_strongest": 100, "kinetic_energy_and_motion": "Se 86%"}, {"frequency_cm-1": 197, "symmetry": "B2", "area_percent_of_strongest": 1, "kinetic_energy_and_motion": "Se 93%"}, {"frequency_cm-1": 222, "symmetry": "A1", "area_percent_of_strongest": 3, "kinetic_energy_and_motion": "Al 45%, Se 38%, Ga 16%; stretches Al–Se"}, {"frequency_cm-1": 230, "symmetry": "B2", "area_percent_of_strongest": "<1", "kinetic_energy_and_motion": "Se 47%, Ga 36%, Al 17%; stretches Ga–Se"}, {"frequency_cm-1": 239, "symmetry": "B1", "area_percent_of_strongest": 4, "kinetic_energy_and_motion": "Se 52%, Ga 48%; stretches Ga–Se"}, {"frequency_cm-1": 239, "symmetry": "A2", "area_percent_of_strongest": "<1", "kinetic_energy_and_motion": "Se 52%, Ga 48%; stretches Ga–Se"}, {"frequency_cm-1": 253, "symmetry": "A1", "area_percent_of_strongest": 12, "kinetic_energy_and_motion": "Se 45%, Ga 27%, Al 27%; stretches Ga–Se and Al–Se"}, {"frequency_cm-1": 268, "symmetry": "A2", "area_percent_of_strongest": "<1", "kinetic_energy_and_motion": "Al 77%, Se 23%; stretches Al–Se"}, {"frequency_cm-1": 278, "symmetry": "B2", "area_percent_of_strongest": "<1", "kinetic_energy_and_motion": "Se 47%, Al 27%, Ga 26%; stretches Ga–Se and Al–Se"}, {"frequency_cm-1": 284, "symmetry": "B1", "area_percent_of_strongest": 1, "kinetic_energy_and_motion": "Al 83%, Se 17%; stretches Al–Se"}, {"frequency_cm-1": 292, "symmetry": "A1", "area_percent_of_strongest": 4, "kinetic_energy_and_motion": "Ga 56%, Se 38%; stretches Ga–Se"}, {"frequency_cm-1": 296, "symmetry": "B2", "area_percent_of_strongest": "<1", "kinetic_energy_and_motion": "Al 53%, Se 24%, Ga 23%; stretches Al–Se"}, {"frequency_cm-1": 333, "symmetry": "B2", "area_percent_of_strongest": "<1", "kinetic_energy_and_motion": "Al 73%, Ga 21%; stretches Al–Se"}, {"frequency_cm-1": 339, "symmetry": "A1", "area_percent_of_strongest": 2, "kinetic_energy_and_motion": "Al 76%; stretches Al–Se"}], "optical_modes_by_where_symmetry_allows_them": {"Raman": "5A2", "Raman and infrared": "9A1 + 4B1 + 9B2"}, "mean_electronic_permittivity": 6.8}, "ground_state": {"method": "r²SCAN+rVV10", "program": "dft", "energy_above_hull_meV_per_atom": 15, "magnetic_order": "none"}, "notes_on_the_results": {"notes": ["Its lines under 50 cm⁻¹ aren't counted among the strongest, in the shares or in the efficiencies. They lie close to the laser's own line, and their areas go nearly as the inverse square of an unsure frequency. As calculated, and in percent of the strongest line above 50 cm⁻¹, the area is 6 at 49 cm⁻¹.", "The line at 105 cm⁻¹ is 77% as strong as the strongest, so the calculation's error could make them change places.", "In the vibration at 192 cm⁻¹, with the largest move of an atom taken as 0.1 Å, the first-order changes of length include +0.05 to +0.12 Å for Ga–Se (2.35 to 2.44 Å long, and changing most at 2.44) and −0.05 to +0.02 Å for Al–Se (2.51 to 2.64 Å long, and changing most at 2.60).", "For the three strongest lines above 50 cm⁻¹, the sites with at least 15% of the kinetic energy are: Se2 (43%), Se3 (26%) and Se1 (17%) in the A1 line at 192 cm⁻¹; Se1 (68%) in the A1 line at 105 cm⁻¹; Ga (42%), Se3 (30%) and Se2 (25%) in the A1 line at 63 cm⁻¹. An element's sites are numbered in the structure's order.", "With a least direct gap of only 2.30 eV in r²SCAN+rVV10, the Raman strengths are rough, and in our test a gap of 1.2 eV gave ZnO the wrong strongest line. They grow fast as a gap narrows, so any error in the gap shows in them, and a laser of 2.33 eV that is near the real gap, or above it, gives other strengths, by resonance.", "Polar modes are given at their transverse frequencies, with only the Raman area that is scattered within about 15 cm⁻¹ of those. Their longitudinal and oblique waves scatter at other frequencies, up to 352 cm⁻¹, and are left out of the lines, the total and the shares."]}, "run_times": {"this_property": ["r²SCAN+rVV10 finite-difference Γ-point phonons with their ground state (10 atoms, 60 k-points): 1.8 min on 16 vCPUs (Intel Xeon).", "r²SCAN DFPT permittivity and Born charges with their ground state (10 atoms, 60 k-points, further k-points of its own for the field's response): 19 s on 16 vCPUs (AMD EPYC).", "r²SCAN DFPT Raman tensors and χ⁽²⁾ with their ground state (10 atoms, 48 k-points, 384-point k-mesh for the density and further k-points of its own for the field's response): 4.3 min on 16 vCPUs (Intel Xeon).", "Together these used 1.7 vCPU-hours."]}}